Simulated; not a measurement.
{"formula": "Sr2Ir3AgSn4", "space_group": "P-4m2", "property": "Mössbauer parameters", "of": {"nucleus": "119Sn"}, "method": {"name": "r²SCAN", "program": "dft", "known_error": "In our tests its isomer shifts missed 27 measured ones by 0.12 mm/s on average, and its splittings were typically a quarter off, and too large for tin(II)."}, "notes": ["The parameters are for atoms at rest. Velocities are for the γ ray of 23.87 keV. The splitting has the sign of eQVzz, for the excited level's tabulated quadrupole moment Q of −132 mb (Stone, IAEA, INDC(NDS)-0833, 2021). A site's number counts its element's sites in the structure's order.", "The isomer shift is against CaSnO₃ or SnO₂, from the density at the nucleus by a straight line that is fitted to the measured shifts of 27 sites. How well it ranks similar crystals hasn't been tested.", "Spin–orbit coupling is left out, which can move the gradients at and beside Ir and Sn. In our tests it moved some heavy elements' by next to nothing, and Bi's in Bi₂Se₃ by over half."], "values": {"sites": {"Sn1": {"isomer_shift_mm_per_s": 1.63, "quadrupole_splitting_mm_per_s": 0.43, "Vzz_1e21_V_per_m2": -5.2, "asymmetry": 0, "Vzz_axis": "along c"}, "Sn2": {"isomer_shift_mm_per_s": 1.65, "quadrupole_splitting_mm_per_s": 0.55, "Vzz_1e21_V_per_m2": -6.68, "asymmetry": 0, "Vzz_axis": "along c"}, "Sn3": {"isomer_shift_mm_per_s": 1.7, "quadrupole_splitting_mm_per_s": -0.76, "Vzz_1e21_V_per_m2": 8.86, "asymmetry": 0.48, "Vzz_axis": "at right angles to c"}}, "mean_isomer_shift_mm_per_s": 1.67}, "structure": {"cell": {"a": 4.621, "c": 10.761}, "sites": [["Sr", "2g", 0, 0.5, 0.25], ["Ir", "1a", 0, 0, 0], ["Ir", "2g", 0, 0.5, 0.6257], ["Ag", "1b", 0.5, 0.5, 0], ["Sn", "1c", 0.5, 0.5, 0.5], ["Sn", "1d", 0, 0, 0.5], ["Sn", "2g", 0, 0.5, 0.8686]], "relaxed_in": "r²SCAN", "starting_structure": "a calculated one from the Alexandria database"}, "ground_state": {"method": "r²SCAN", "program": "dft", "energy_above_hull_meV_per_atom": 45, "magnetic_order": "none"}, "notes_on_the_results": {"notes": ["By Löwdin's projections, Sn1's valence shell holds 1.33 s and 2.64 p electrons, of which the p orbital along the axis of Vzz holds 0.97 electrons, and the two across it 0.84 each on average; Sn2's valence shell holds 1.34 s and 2.63 p electrons, of which the p orbital along the axis of Vzz holds 0.97 electrons, and the two across it 0.83 each on average; Sn3's valence shell holds 1.38 s and 2.91 p electrons, of which the p orbital along the axis of Vzz holds 0.99 electrons, and the two across it 0.96 each on average. These counts move charge from anions to cations, so they compare only between sites with like neighbours, and to about 0.03 electron. In our tests an imbalance of under 0.2 electron followed the gradient poorly. In a few test crystals an s electron was worth about +3.6 mm/s of shift, and a p electron −0.4."]}, "run_times": {"this_property": ["r²SCAN single point with electric field gradients (10 atoms, 1,690 k-points): 41 s on 16 vCPUs (Intel Xeon).", "r²SCAN single point with electric field gradients (10 atoms, 784 k-points): 58 s on 4 vCPUs (AMD EPYC).", "r²SCAN single point (10 atoms, 384 k-points): 42 s on 4 vCPUs (AMD EPYC).", "Together these used 18 vCPU-minutes."]}}